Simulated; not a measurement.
{"formula": "C11H6Cl2FN", "space_group": "P-1", "property": "effective masses", "method": {"name": "r²SCAN+rVV10 without spin–orbit coupling or phonons, as the bare bands' conductivity masses, averaged over each edge's carriers at 300 K", "program": "The DFT code and BoltzTraP2 26.3.1"}, "notes": ["A carrier's mass is the harmonic mean over directions.", "The distance to the next band is the least at one k-point, among the states within 0.1 eV of the edge.", "A density-of-states mass gives the effective density of states at 300 K, and can lie under the conductivity mass where a band isn't parabolic.", "Values are capped at 50 mₑ. A heavier mass is only rough, and the interpolation's noise can make it far too light.", "Coordinates of k are in the reciprocal axes of the conventional cell.", "The remaining notes are on the crystal's structure and ground state.", "In a crystal of molecules, the gap in r²SCAN+rVV10 was typically 35 to 45% narrower than by G₀W₀ in our tests."], "caution": "Some of these results are doubtful; see the notes after them.", "values": {"electron_mass_mₑ": 4.7, "electron_masses_by_direction_mₑ": {"at 5° from the normal to the bc plane": 2.9, "at 7° from [011]": 4.9, "at 13° from [01−1]": 11}, "electron_density_of_states_mass_mₑ": 3.9, "effective_density_of_conduction_states_at_300_K_per_cm3": 1.9e+20, "conduction_bottom_at": "zone-boundary point k = (0.5, 0, −0.5)", "distance_to_the_next_conduction_band_eV": 0.0, "hole_mass_mₑ": 4.5, "hole_masses_by_direction_mₑ": {"at 2° from a": 1.7, "along b": 14, "normal to the ab plane": "over 50"}, "hole_density_of_states_mass_mₑ": 5.7, "effective_density_of_valence_states_at_300_K_per_cm3": 3.4e+20, "valence_top_at": "zone-boundary point k = (0, 0, 0.5)", "distance_to_the_next_valence_band_eV": 0.03}, "structure": {"cell": {"a": 3.716, "b": 11.001, "c": 11.929, "alpha": 102.2, "beta": 95.8, "gamma": 91.03}, "sites": [["C", "2i", 0.0762, 0.0543, 0.3115], ["C", "2i", 0.0779, 0.8263, 0.2123], ["C", "2i", 0.0886, 0.4295, 0.8123], ["C", "2i", 0.0832, 0.6396, 0.291], ["C", "2i", 0.0901, 0.2456, 0.8913], ["C", "2i", 0.1409, 0.178, 0.3088], ["C", "2i", 0.1526, 0.96, 0.2191], ["C", "2i", 0.1704, 0.3714, 0.9036], ["C", "2i", 0.1695, 0.7662, 0.3032], ["C", "2i", 0.2812, 0.2004, 0.2114], ["C", "2i", 0.2889, 0.997, 0.1263], ["H", "2i", 0.0412, 0.9686, 0.6158], ["H", "2i", 0.0837, 0.2538, 0.3781], ["H", "2i", 0.1542, 0.5273, 0.8194], ["H", "2i", 0.165, 0.2008, 0.9625], ["H", "2i", 0.3003, 0.4241, 0.9852], ["H", "2i", 0.3517, 0.9285, 0.0518], ["N", "2i", 0.3535, 0.116, 0.1226], ["Cl", "2i", 0.1899, 0.5665, 0.4038], ["Cl", "2i", 0.4026, 0.8462, 0.4311], ["F", "2i", 0.3519, 0.3187, 0.2043]], "relaxed_in": "r²SCAN+rVV10", "starting_structure": "a measured one from the Crystallography Open Database"}, "ground_state": {"method": "r²SCAN+rVV10", "program": "dft", "energy_above_hull_meV_per_atom": 305, "magnetic_order": "none"}, "notes_on_the_results": {"notes": ["Holes, whose edge lies at the zone-boundary point k = (0, 0, 0.5): 1.66 mₑ at 2° from a, 14.5 along b and 530 normal to the ab plane, with a harmonic mean of 4.45. Their density-of-states mass, with all bands and valleys, is 5.74 mₑ. At the edge's own wavevector, the next band lies 0.04 eV lower. Among the states within 0.1 eV of the edge, that vertical distance falls to about 0.03 eV.", "HSE06 puts the valence top at Γ, so the holes' masses may differ from these.", "The remaining notes are on the crystal's structure and ground state.", "Its volume ends 7% smaller than in the measured structure from which it began. The calculation leaves out thermal and zero-point expansion."], "on_the_method": {"known_error": "We have no test on crystals of molecules or on bands as narrow as its electrons' and holes', whose masses depend strongly on the functional, and whose real carriers often hop as small polarons."}}, "run_times": {"this_property": ["r²SCAN+rVV10 single point with band energies, 5 runs (42 atoms, 20 k-points): from 9 s (bands at 35 k-points) to 74 s (bands at 320 k-points) on 16 vCPUs, summing to 2.6 min.", "BoltzTraP2, band interpolation and Boltzmann transport (42 atoms, 8 bands, 353 irreducible k-points): 5 s on 4 vCPUs (AMD EPYC).", "Together these used 43 vCPU-minutes."]}}